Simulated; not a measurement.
{"formula": "Ba2MgWO6", "space_group": "Fm-3m", "property": "point defect", "of": {"defect": "La on Ba's site"}, "method": {"name": "HSE06 supercell at one k-point, with the atoms held where r²SCAN left them after a search in PBEsol, and corrected for its size", "program": "VASP 6.6.1, with our DFT code for the band gap and the permittivities, and pydefect 0.10.1 for the correction", "known_error": "Twenty donors' levels were 0.13 eV from measured ones on average, but the eight deeper than 0.1 eV were 0.3 off and the worst 1.2."}, "notes": ["Charges from +1 to −1 were calculated, in a supercell of 60 atoms whose images lie 9.9 Å apart. There, at one mean-value k-point, away from Γ, VASP relaxed nine defect structures with PBEsol, and then, with r²SCAN, the best at each charge that the defect held. A relaxation stops, often at its first step in the second functional, once it is predicted to gain under 4 meV more in the first or 8 meV in the second, and that gain is counted. One that runs out of steps may have up to 50 meV left. The size correction (after Kumagai and Oba) uses a static permittivity of 21.", "Only the nearest neighbours are listed, so longer bonds may be left out.", "In such a compound of W, HSE06's gap may be too wide as well as too narrow, and the levels' depths err with it.", "The remaining notes are on the crystal's structure and ground state.", "In a wide-gap oxide of Ti, V, Nb, Ta, Mo or W, the gap in r²SCAN is typically 0 to 15% below the measured edge of absorption, by our tests."], "caution": "Some of these results are doubtful; see the notes after them.", "structure": {"cell": {"a": 8.113}, "sites": [["Ba", "8c", 0.25, 0.25, 0.25], ["Mg", "4a", 0, 0, 0], ["W", "4b", 0.5, 0.5, 0.5], ["O", "24e", 0.262, 0, 0]], "relaxed_in": "r²SCAN", "starting_structure": "a measured one from the Crystallography Open Database"}, "values": {"host_band_gap_eV": 4.32, "stable_charges": [1, 0], "further_charges_may_be_stable": true, "transition_levels": [{"charges": "+1/0", "above_valence_band_eV": 3.87, "below_conduction_band_eV": 0.44}]}, "ground_state": {"method": "r²SCAN", "program": "our DFT code", "energy_above_hull_meV_per_atom": 0, "magnetic_order": "none"}, "notes_on_the_results": {"notes": ["VASP then ran HSE06 on two of the defect's structures and on the perfect cell, with the atoms held. Those are the states that were stable in r²SCAN or might become so, with any other spin that lay lowest in PBEsol but that neither of the two could hold, and the hybrid hasn't tested any other charge. The valence-band top is the perfect cell's highest level, moved by r²SCAN's step from its k-point to the true top, and the gap of 4.3 eV is HSE06's by our DFT code. These values leave out spin–orbit coupling, which narrows the ground state's gap by 0.03 eV.", "As the Fermi level rises through the gap, the defect's charge goes from +1 to 0. (+1/0) lies 3.87 eV above the valence-band top and 0.44 eV below the conduction-band bottom. No negative state was found to be stable in the gap (but no starting structure put a second electron into the first one's distortion).", "Counting from the valence-band top, the study from r²SCAN's energies, in the same gap, has (+1/0) at 3.62 eV. That study's energy at a charge of 0 isn't plain r²SCAN's, whose self-interaction tends to spread a carrier. The trapped electron's energy is taken from its orbital, as calculated in the same structure without that carrier.", "At a charge of +1, it has 12 O at 2.74 to 2.81 Å, where Ba had 12 O at 2.87 Å. At a charge of 0, with one unpaired electron and 80% of the atoms' spin on one W, it has 12 O at 2.54 to 2.96 Å, where Ba had 12 O at 2.87 Å.", "With self-interaction taken out, the study in r²SCAN traps an electron 0.70 eV from the conduction-band bottom, at a charge of 0. Methods can differ by half an eV or more on such a carrier, even on one structure.", "Where La has a partly filled d or f shell, its levels are less sure, since its structures and spins come from semilocal functionals, and a hybrid too can misplace such a shell. At a charge of −1 the extra electrons spread widely from each of the search's usual starting structures that settled in PBEsol, whose conduction band lies too low. So three distorted starting structures were relaxed again at a k-point where that band lies 0.07 eV higher. None gave a settled structure with those electrons localised in the gap. A DX centre isn't ruled out."]}, "run_times": {"this_property": ["Our DFT code, HSE06 single point (10 atoms, 4×4×4 k-mesh): 11 s on 16 vCPUs (AMD EPYC).", "Our DFT code, r²SCAN single point with band energies (10 atoms, 5×5×5 k-mesh, bands at 4 k-points): 7 s on 4 vCPUs (Intel Xeon Platinum 8488C).", "Our DFT code, r²SCAN DFPT Γ-point phonons, permittivity and Born charges with their ground state (10 atoms, 4×4×4 k-mesh, further k-points of its own for the field's response): 27 s on 4 vCPUs (AMD EPYC).", "pydefect, finite-size charge corrections, 13 runs: 2 to 3 s each on 4 vCPUs (AMD EPYC), summing to 34 s.", "Its runs, timed or not, include those on the perfect crystal, and the semilocal search for the defect's structures."]}}